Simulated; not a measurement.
{"formula": "C28H8F10S4", "space_group": "P-1", "property": "band gap", "method": {"name": "HSE06, without phonons or spin–orbit coupling, but for the values that name the coupling", "program": "dft", "known_error": ""}, "notes": ["Coordinates of k are in the reciprocal axes of the conventional cell."], "structure": {"cell": {"a": 6.278, "b": 7.502, "c": 12.456, "alpha": 88.81, "beta": 78.7, "gamma": 81.65}, "sites": [["C", "2i", 0.0066, 0.0951, 0.1859], ["C", "2i", 0.0205, 0.1739, 0.3745], ["C", "2i", 0.0577, 0.5011, 0.044], ["C", "2i", 0.0851, 0.7469, 0.5197], ["C", "2i", 0.0893, 0.8259, 0.7136], ["C", "2i", 0.1657, 0.5586, 0.2217], ["C", "2i", 0.1723, 0.6179, 0.3295], ["C", "2i", 0.222, 0.0102, 0.1682], ["C", "2i", 0.239, 0.0895, 0.3516], ["C", "2i", 0.2662, 0.418, 0.0508], ["C", "2i", 0.3063, 0.6865, 0.4824], ["C", "2i", 0.3274, 0.4509, 0.1502], ["C", "2i", 0.3384, 0.0091, 0.252], ["C", "2i", 0.3552, 0.6147, 0.3763], ["H", "2i", 0.371, 0.3352, 0.9855], ["H", "2i", 0.4304, 0.697, 0.5296], ["H", "2i", 0.4838, 0.3957, 0.1703], ["H", "2i", 0.52, 0.5665, 0.3333], ["S", "2i", 0.0612, 0.2882, 0.5812], ["S", "2i", 0.0624, 0.3787, 0.8369], ["F", "2i", 0.1064, 0.8963, 0.8943], ["F", "2i", 0.2969, 0.7446, 0.7041], ["F", "2i", 0.3164, 0.9333, 0.0723], ["F", "2i", 0.3613, 0.0821, 0.4288], ["F", "2i", 0.4542, 0.0709, 0.7635]], "relaxed_in": "r²SCAN+rVV10", "starting_structure": "a measured one from the Crystallography Open Database"}, "values": {"band_gap_eV": 1.86, "gap_type": "indirect", "valence_top_at": "zone-boundary point k = (0, 0.5, 0)", "conduction_bottom_at": "zone-boundary point k = (0.5, 0.5, 0)", "least_direct_gap_eV": 1.94, "least_direct_gap_at": "zone-boundary point k = (0.5, 0.5, 0)", "band_gap_with_spin_orbit_eV": 1.86}, "ground_state": {"method": "r²SCAN+rVV10", "program": "dft", "energy_above_hull_meV_per_atom": 331, "band_gap_eV": 1.39, "magnetic_order": "none"}, "notes_on_the_results": {"notes": ["Spin–orbit coupling doesn't change the gap in r²SCAN on this structure, and so is taken not to change HSE06's."]}, "run_times": {"this_property": ["HSE06 single point with band energies (50 atoms, 24 k-points, bands at 4 k-points): 56 s on 32 vCPUs (Intel Xeon).", "r²SCAN single point, 2 runs (50 atoms): 11 s (18 k-points) and 22 s (72 k-points) on 16 vCPUs (Intel Xeon).", "r²SCAN single point with band energies, 3 runs (50 atoms, 18 k-points): from 11 s (bands at 29 k-points) to 60 s (bands at 105 k-points) on 16 vCPUs, summing to 87 s.", "r²SCAN+SOC single point with band energies (50 atoms, 18 k-points, with a search for the band edges over many further k-points): 22 s on 16 vCPUs (AMD EPYC).", "Together these used 68 vCPU-minutes.", "Of these, the runs added for a study of the band edges with spin–orbit coupling (methods run: r²SCAN, r²SCAN+SOC) used 38 vCPU-minutes.", "A calculation may also rest on runs that weren't added for it."]}}